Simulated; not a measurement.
{"formula": "HfW2O8", "space_group": "P-3m1", "property": "Seebeck coefficient against doping and temperature", "of": {"carriers": "electrons"}, "method": {"name": "Boltzmann equation at a constant relaxation time, on r²SCAN's bands with spin–orbit coupling and without rVV10", "program": "The DFT code and BoltzTraP2 26.3.1", "known_error": "In our only tests with gaps over 1 eV in r²SCAN, on three oxides and TiCoSb, whose gaps reach 2.2 eV, it fell short of all 14 measured coefficients, typically by a third."}, "notes": ["BoltzTraP2 interpolated the bands from 54 k-points that symmetry leaves distinct, and misses further points near the edges by about 2 meV.", "Each mass is that of one parabolic band with as many electrons and the same conductivity or Seebeck coefficient.", "While one sign of carrier conducts, the coefficient depends on how the relaxation time changes with energy, and not on its length. The second set of values has scattering in proportion to the density of states, which in doped crystals missed measurements by more, nearly always falling short, and sometimes had the wrong sign.", "The highest power factor is sought among the dopings of 10¹⁷ to 10²¹ per cm³ that give the coefficient the carriers' own sign, and leave the Fermi level within 0.5 eV of the gap.", "Doping only moves the Fermi level in the static crystal's bands, which is crude at 10²¹ per cm³. Phonon drag and polarons are left out, and whether the crystal can be so doped or so heated isn't calculated.", "The remaining notes are on the crystal's structure and ground state.", "In a wide-gap oxide of Ti, V, Nb, Ta, Mo or W, the gap in r²SCAN+rVV10 is typically 0 to 15% below the measured edge of absorption, by our tests.", "With spin–orbit coupling a gap in r²SCAN+rVV10 is usually too narrow, so it needn't be nearer the real one than the gap without."], "caution": "Some of these results are doubtful; see the notes after them.", "values": {"net_doping_per_cm3": [1e+18, 1e+19, 1e+20, 1e+21], "seebeck_coefficient_microvolt_per_K": {"300 K": [-510, -314, -142, -46], "600 K": [-615, -418, -230, -90], "900 K": [-680, -482, -289, -128]}, "seebeck_coefficient_with_scattering_by_density_of_states_microvolt_per_K": {"300 K": [-446, -252, -88, -12], "600 K": [-543, -346, -161, -32], "900 K": [-602, -404, -212, -56]}, "seebeck_coefficient_by_axis_microvolt_per_K": {"a": {"300 K": [-511, -316, -144, -46], "600 K": [-618, -421, -233, -91], "900 K": [-683, -485, -292, -129]}, "c": {"300 K": [-489, -293, -111, -11], "600 K": [-562, -364, -170, -27], "900 K": [-610, -411, -216, -58]}}, "conductivity_over_relaxation_time_1e18_per_ohm_m_s": {"300 K": [0.031, 0.31, 3.0, 23], "600 K": [0.028, 0.28, 2.7, 22], "900 K": [0.024, 0.24, 2.4, 20]}, "conductivity_over_relaxation_time_by_axis_1e18_per_ohm_m_s": {"a": {"300 K": [0.044, 0.43, 4.1, 33], "600 K": [0.039, 0.39, 3.8, 32], "900 K": [0.035, 0.35, 3.5, 29]}, "c": {"300 K": [0.0066, 0.065, 0.55, 1.3], "600 K": [0.0044, 0.043, 0.38, 1.3], "900 K": [0.0029, 0.029, 0.26, 1.2]}}, "fermi_level_above_the_conduction_band_bottom_eV": {"300 K": [-0.09, -0.02, 0.06, 0.25], "600 K": [-0.24, -0.12, 0.02, 0.23], "900 K": [-0.41, -0.23, -0.05, 0.2]}, "conductivity_mass_in_electron_masses": {"300 K": [0.9, 0.91, 0.96, 1.2], "600 K": [1.0, 1.0, 1.1, 1.3], "900 K": [1.2, 1.2, 1.2, 1.4]}, "seebeck_mass_in_electron_masses": {"300 K": [1.1, 1.1, 1.2, 1.5], "600 K": [1.3, 1.3, 1.3, 1.6], "900 K": [1.4, 1.4, 1.4, 1.6]}, "highest_power_factor_over_relaxation_time_1e10_W_per_m_K2_s": {"300 K": 6.1, "600 K": 18, "900 K": 33}, "doping_at_that_power_factor_per_cm3": {"300 K": 2e+20, "600 K": 5e+20, "900 K": 9e+20}, "seebeck_coefficient_at_that_power_factor_microvolt_per_K": {"300 K": -112, "600 K": -125, "900 K": -134}, "gap_of_these_bands_eV": 4.1}, "structure": {"cell": {"a": 5.896, "c": 5.618}, "sites": [["Hf", "1a", 0, 0, 0], ["W", "2d", "1/3", "2/3", 0.3063], ["O", "2d", "1/3", "2/3", 0.6127], ["O", "6i", 0.1665, 0.8335, 0.2066]], "relaxed_in": "r²SCAN+rVV10", "starting_structure": "a calculated one from the Open Quantum Materials Database"}, "ground_state": {"method": "r²SCAN+rVV10", "program": "dft", "energy_above_hull_meV_per_atom": 77, "magnetic_order": "none"}, "notes_on_the_results": {"notes": ["The bands have a gap of 4.10 eV, against a gap of 4.26 eV without spin–orbit coupling.", "Within 0.3 eV of their bottom, the conduction bands have minima at Γ (one valley) and at Γ (one valley, 0.23 eV higher).", "The values without an axis are for grains of all orientations side by side. It can conduct under 5% as well along c as it does at best, so the coefficient there is of little use."]}, "run_times": {"this_property": ["r²SCAN single point, 2 runs (11 atoms): 6 s (4×4×4 k-mesh) and 10 s (336 k-points) on 4 vCPUs (AMD EPYC).", "r²SCAN single point with band energies, 3 runs (11 atoms, 4×4×4 k-mesh): from 5 s (bands at 27 k-points) to 9 s (bands at 24 k-points) on 4 vCPUs (AMD EPYC), summing to 22 s.", "r²SCAN+SOC single point with band energies, 2 runs (11 atoms, 4×4×4 k-mesh): 12 s (bands at 42 k-points) and 15 s (bands at 44 k-points) on 16 vCPUs (Intel Xeon).", "BoltzTraP2, band interpolation and Boltzmann transport (11 atoms, 12 bands, 54 irreducible k-points): 7 s on 4 vCPUs (AMD EPYC).", "BoltzTraP2, band interpolation and search for valleys (11 atoms, 12 bands, 54 irreducible k-points): 3 s on 4 vCPUs (AMD EPYC).", "Together these used 10 vCPU-minutes."]}}